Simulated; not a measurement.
{"formula": "Ti3Cr8Al", "space_group": "R3m", "property": "Bader charges", "method": {"name": "r²SCAN, with Bader's analysis of the density", "program": "our DFT code", "known_error": "In our tests on over 100 crystals, our DFT code's and VASP's mean charges of an element differed by 0.01 e in the median, and by about 0.3 e at most, in perchlorates, where our DFT code's match a calculation with all the electrons."}, "notes": ["A Bader charge is not an oxidation state: in a salt it's usually smaller, and in an alloy it also counts how the atoms share the space.", "Our own script averages the atoms' charges, and gives any maximum of the density on a bond between two like atoms of a non-metal or metalloid to those atoms.", "Electrons between the atoms, as in an electride, count as an atom's unless the density has a maximum there.", "The remaining notes are on the crystal's structure and ground state.", "r²SCAN puts the magnetic metals Cr, Fe and Co too low in energy beside many of their compounds, so one that has been made can seem unstable, most of all where that element is among its competing phases."], "structure": {"cell": {"a": 4.802, "c": 23.561}, "sites": [["Ti", "3a", 0, 0, 0], ["Ti", "3a", 0, 0, 0.1255], ["Ti", "3a", 0, 0, 0.501], ["Cr", "3a", 0, 0, 0.3137], ["Cr", "3a", 0, 0, 0.812], ["Cr", "9b", 0.167, 0.833, 0.3957], ["Cr", "9b", 0.1671, 0.8329, 0.8966], ["Al", "3a", 0, 0, 0.6255]], "relaxed_in": "r²SCAN", "starting_structure": "a calculated one, made by putting other elements into a structure from the Materials Project or the Crystallography Open Database and relaxing it with the learned potential PET-OMat"}, "values": {"mean_charges_e": {"Ti": 1.27, "Cr": -0.58, "Al": 0.85}, "mean_basin_volumes_Å3": {"Ti": 10.3, "Cr": 14.4, "Al": 10.8}}, "ground_state": {"method": "r²SCAN", "program": "our DFT code", "energy_above_hull_meV_per_atom": 202, "magnetic_order": "none"}, "run_times": {"this_property": ["Our DFT code, r²SCAN single point with Bader charges (12 atoms, 500 k-points): 69 s on 4 vCPUs (AMD EPYC)."]}}